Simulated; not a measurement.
{"formula": "Sr(NH2)2", "space_group": "P2_1/c", "property": "band gap under pressure", "method": {"name": "r²SCAN, from cells of slightly less and more volume with the shape and atoms relaxed, at 0 K", "program": "dft", "known_error": "In our tests of r²SCAN on nine mostly stiff crystals without moments, the gap's dE/d ln V was on average 1.0 eV from the measured one and its dE/dP 7 meV per GPa, though a soft crystal's error per GPa can be many times that."}, "notes": ["The remaining notes are on the crystal's structure and ground state.", "The gap in r²SCAN is typically 20 to 30% too narrow, by our tests."], "values": {"gap_slope_with_pressure_meV_per_GPa": 60.2, "gap_slope_with_log_volume_eV": -1.54, "least_direct_gap_slope_with_log_volume_eV": -2.15, "hydrostatic_bulk_modulus_GPa": 25.5}, "structure": {"cell": {"a": 6.734, "b": 7.682, "c": 6.644, "beta": 109.59}, "sites": [["Sr", "4e", 0.2498, 0.1218, 0.0013], ["N", "4e", 0.0077, 0.646, 0.2798], ["N", "4e", 0.4738, 0.1137, 0.7482], ["H", "4e", 0.0417, 0.5998, 0.1508], ["H", "4e", 0.1232, 0.737, 0.342], ["H", "4e", 0.3971, 0.6771, 0.7642], ["H", "4e", 0.4324, 0.0309, 0.6201]], "relaxed_in": "r²SCAN", "starting_structure": "a calculated one from the Materials Project"}, "ground_state": {"method": "r²SCAN", "program": "dft", "energy_above_hull_meV_per_atom": 0, "band_gap_eV": 2.81, "magnetic_order": "none"}, "notes_on_the_results": {"notes": ["With 2% less and more volume (steps of 0.02 in ln V), and the shape and atoms relaxed, the pressure changes by +0.54 and −0.48 GPa, which is a bulk modulus of 25.5 GPa. Each 1% of volume changes a by 0.38%, b by 0.30% and c by 0.42%, and the angles too.", "The r²SCAN gap changes by +31 meV when squeezed and by −30 meV when stretched, so dE/d ln V is −1.54 eV and dE/dP is 60.2 meV per GPa.", "The least direct gap changes by +44 meV when squeezed and by −42 meV when stretched, so its dE/d ln V is −2.15 eV and its dE/dP is 84.3 meV per GPa."]}, "run_times": {"this_property": ["r²SCAN relaxation in a fixed cell, 9 runs (28 atoms, 120 k-points): from 10 s (2 steps) to 23 s (5 steps) on 16 vCPUs (AMD EPYC), summing to 2.3 min.", "r²SCAN single point with band energies, 3 runs (28 atoms, 36 k-points, bands at 55 k-points): 8 to 9 s each on 16 vCPUs (AMD EPYC), summing to 25 s.", "Together these used 43 vCPU-minutes."]}}